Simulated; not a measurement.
{"series": "A molecule breaks one of a surface atom's bonds (the etchant: HF; the surface: β-Si₃N₄(10-10) with 4.5 NH₂ and 4.5 NH per nm²; the site: 1; the bond: to *N (a back bond); the atom's end groups: F; the atom's bonds to the solid: 3)", "what_changes": "the proton's relay", "about": "These values are gathered from the members' own records, and the series may have further members that aren't given here. A pair of members is compared in the methods that have both. The methods disagree on it if two put it in opposite orders, each by more than any stated margin, and it's otherwise too close to tell if one is within that margin. Signs are counted likewise. A percentage is null where the mean size is within the margin. Agreement between methods doesn't show that they're right.", "quantities": [{"quantity": "the barrier from the lowest earlier minimum on the surface to the saddle, in eV", "methods_and_checks": [{"for": ["HF", "H₂O"], "about": "Plane-wave PAW DFT on slabs in VASP 6.6.1, with no zero-point terms. A learned potential proposed the structures, r²SCAN+rVV10 converged them, and any other method is a single point on those. Where 17 saddles from the same search were set against experiments, mostly for small molecules on silicon and metals, r²SCAN+rVV10's energy from the gas was off by 0.38 eV on average (70% of their mean size), and too low in 16. Against seven measured activation energies of eliminations from silanes, halodisilanes and germanes in the gas, r²SCAN+rVV10 with zero-point terms was off by 0.18 eV on average (8%), and missed our mark on the changes between like reactions (0.28 eV off, or about 100% of their mean size). On those molecules ωB97M-V (7%) and CCSD(T) (5%) met our marks. The highest step of one atom's removal didn't predict the measured activation energies of eight whole etches of Si and SiO₂, and missed our mark. Three of those, all by halogens or their atoms, had a stage for which no path to a stable product was found, and the other five were off by 0.8 eV on average (about 80%). These checks, and any counts of repeated searches, are from calculations in our DFT code, another code. The quickest 26 of 28 steps that were searched afresh in both codes had the same sort of outcome, though in one a search found only a part of the path. Their r²SCAN+rVV10 barriers and other energies differed by a mean 0.018 eV (under 2%), and by at most 0.05 eV but for two reaction energies (0.13 and 0.28 eV), whose searches probably found different products. The other 2 weren't compared. RPBE has no dispersion term, so can put a state that dispersion binds, as it does a large adsorbed molecule, far too high. The methods' agreement is therefore also counted without it."}, {"for": ["NH₃", "a group of the surface", "none"], "about": "Plane-wave PAW DFT on slabs in VASP 6.6.1, with no zero-point terms. A learned potential proposed the structures, r²SCAN+rVV10 converged them, and any other method is a single point on those. Where 17 saddles from the same search were set against experiments, mostly for small molecules on silicon and metals, r²SCAN+rVV10's energy from the gas was off by 0.38 eV on average (70% of their mean size), and too low in 16. Against seven measured activation energies of eliminations from silanes, halodisilanes and germanes in the gas, r²SCAN+rVV10 with zero-point terms was off by 0.18 eV on average (8%), and missed our mark on the changes between like reactions (0.28 eV off, or about 100% of their mean size). On those molecules ωB97M-V (7%) and CCSD(T) (5%) met our marks. The highest step of one atom's removal didn't predict the measured activation energies of eight whole etches of Si and SiO₂, and missed our mark. Three of those, all by halogens or their atoms, had a stage for which no path to a stable product was found, and the other five were off by 0.8 eV on average (about 80%). These checks, and any counts of repeated searches, are from calculations in our DFT code, another code. The quickest 26 of 28 steps that were searched afresh in both codes had the same sort of outcome, though in one a search found only a part of the path. Their r²SCAN+rVV10 barriers and other energies differed by a mean 0.018 eV (under 2%), and by at most 0.05 eV but for two reaction energies (0.13 and 0.28 eV), whose searches probably found different products. The other 2 weren't compared. RPBE has no dispersion term, so can put a state that dispersion binds, as it does a large adsorbed molecule, far too high. The methods' agreement is therefore also counted without it. A value “on a cluster” is a hybrid's on the slab, corrected to the named method on a cluster that is cut from it, and so isn't independent of that hybrid's."}], "agreement": {"margin": 0.03, "all methods but CCSD(T) on a cluster and RPBE and ωB97M-V on a cluster": {"on_each_pair's_order": {"agree": 3, "disagree": 0}}, "all methods": {"on_each_pair's_order": {"agree": 3, "disagree": 0}}, "HSE06-D3(BJ) against r²SCAN+rVV10": {"on_each_pair's_order": {"agree": 3, "disagree": 0}, "mean_difference": 0.14, "mean_absolute_difference_as_percent_of_the_mean_size": 8.3}, "rev-vdW-DF2 against r²SCAN+rVV10": {"on_each_pair's_order": {"agree": 3, "disagree": 0}, "mean_difference": -0.0267, "mean_absolute_difference_as_percent_of_the_mean_size": 2.4}, "RPBE against r²SCAN+rVV10": {"on_each_pair's_order": {"agree": 3, "disagree": 0}, "mean_difference": 0.0867, "mean_absolute_difference_as_percent_of_the_mean_size": 5.9}, "ωB97M-V on a cluster against r²SCAN+rVV10": {"on_each_pair's_order": {"agree": 3, "disagree": 0}, "mean_difference": 0.123, "mean_absolute_difference_as_percent_of_the_mean_size": 7.3}, "CCSD(T) on a cluster against r²SCAN+rVV10": {"on_each_pair's_order": {"agree": 1, "disagree": 0}, "mean_difference": 0.185, "mean_absolute_difference_as_percent_of_the_mean_size": 12.1}}}, {"quantity": "the largest rise on the whole way from the reactants to the products, any desorption included, in eV", "methods_and_checks": [{"for": ["HF", "H₂O"], "about": "Plane-wave PAW DFT on slabs in VASP 6.6.1, with no zero-point terms. A learned potential proposed the structures, r²SCAN+rVV10 converged them, and any other method is a single point on those. Where 17 saddles from the same search were set against experiments, mostly for small molecules on silicon and metals, r²SCAN+rVV10's energy from the gas was off by 0.38 eV on average (70% of their mean size), and too low in 16. Against seven measured activation energies of eliminations from silanes, halodisilanes and germanes in the gas, r²SCAN+rVV10 with zero-point terms was off by 0.18 eV on average (8%), and missed our mark on the changes between like reactions (0.28 eV off, or about 100% of their mean size). On those molecules ωB97M-V (7%) and CCSD(T) (5%) met our marks. The highest step of one atom's removal didn't predict the measured activation energies of eight whole etches of Si and SiO₂, and missed our mark. Three of those, all by halogens or their atoms, had a stage for which no path to a stable product was found, and the other five were off by 0.8 eV on average (about 80%). These checks, and any counts of repeated searches, are from calculations in our DFT code, another code. The quickest 26 of 28 steps that were searched afresh in both codes had the same sort of outcome, though in one a search found only a part of the path. Their r²SCAN+rVV10 barriers and other energies differed by a mean 0.018 eV (under 2%), and by at most 0.05 eV but for two reaction energies (0.13 and 0.28 eV), whose searches probably found different products. The other 2 weren't compared. RPBE has no dispersion term, so can put a state that dispersion binds, as it does a large adsorbed molecule, far too high. The methods' agreement is therefore also counted without it."}, {"for": ["NH₃", "a group of the surface", "none"], "about": "Plane-wave PAW DFT on slabs in VASP 6.6.1, with no zero-point terms. A learned potential proposed the structures, r²SCAN+rVV10 converged them, and any other method is a single point on those. Where 17 saddles from the same search were set against experiments, mostly for small molecules on silicon and metals, r²SCAN+rVV10's energy from the gas was off by 0.38 eV on average (70% of their mean size), and too low in 16. Against seven measured activation energies of eliminations from silanes, halodisilanes and germanes in the gas, r²SCAN+rVV10 with zero-point terms was off by 0.18 eV on average (8%), and missed our mark on the changes between like reactions (0.28 eV off, or about 100% of their mean size). On those molecules ωB97M-V (7%) and CCSD(T) (5%) met our marks. The highest step of one atom's removal didn't predict the measured activation energies of eight whole etches of Si and SiO₂, and missed our mark. Three of those, all by halogens or their atoms, had a stage for which no path to a stable product was found, and the other five were off by 0.8 eV on average (about 80%). These checks, and any counts of repeated searches, are from calculations in our DFT code, another code. The quickest 26 of 28 steps that were searched afresh in both codes had the same sort of outcome, though in one a search found only a part of the path. Their r²SCAN+rVV10 barriers and other energies differed by a mean 0.018 eV (under 2%), and by at most 0.05 eV but for two reaction energies (0.13 and 0.28 eV), whose searches probably found different products. The other 2 weren't compared. RPBE has no dispersion term, so can put a state that dispersion binds, as it does a large adsorbed molecule, far too high. The methods' agreement is therefore also counted without it. A value “on a cluster” is a hybrid's on the slab, corrected to the named method on a cluster that is cut from it, and so isn't independent of that hybrid's."}], "agreement": {"margin": 0.03, "all methods but CCSD(T) on a cluster and RPBE and ωB97M-V on a cluster": {"on_each_pair's_order": {"agree": 3, "disagree": 0}}, "all methods": {"on_each_pair's_order": {"agree": 3, "disagree": 0}}, "HSE06-D3(BJ) against r²SCAN+rVV10": {"on_each_pair's_order": {"agree": 3, "disagree": 0}, "mean_difference": 0.14, "mean_absolute_difference_as_percent_of_the_mean_size": 8.3}, "rev-vdW-DF2 against r²SCAN+rVV10": {"on_each_pair's_order": {"agree": 3, "disagree": 0}, "mean_difference": -0.0267, "mean_absolute_difference_as_percent_of_the_mean_size": 2.4}, "RPBE against r²SCAN+rVV10": {"on_each_pair's_order": {"agree": 3, "disagree": 0}, "mean_difference": 0.0867, "mean_absolute_difference_as_percent_of_the_mean_size": 5.9}, "ωB97M-V on a cluster against r²SCAN+rVV10": {"on_each_pair's_order": {"agree": 3, "disagree": 0}, "mean_difference": 0.123, "mean_absolute_difference_as_percent_of_the_mean_size": 7.3}, "CCSD(T) on a cluster against r²SCAN+rVV10": {"on_each_pair's_order": {"agree": 1, "disagree": 0}, "mean_difference": 0.185, "mean_absolute_difference_as_percent_of_the_mean_size": 12.1}}}, {"quantity": "the saddle's energy from the gas, in eV", "methods_and_checks": [{"for": ["HF", "H₂O"], "about": "Plane-wave PAW DFT on slabs in VASP 6.6.1, with no zero-point terms. A learned potential proposed the structures, r²SCAN+rVV10 converged them, and any other method is a single point on those. Where 17 saddles from the same search were set against experiments, mostly for small molecules on silicon and metals, r²SCAN+rVV10's energy from the gas was off by 0.38 eV on average (70% of their mean size), and too low in 16. Against seven measured activation energies of eliminations from silanes, halodisilanes and germanes in the gas, r²SCAN+rVV10 with zero-point terms was off by 0.18 eV on average (8%), and missed our mark on the changes between like reactions (0.28 eV off, or about 100% of their mean size). On those molecules ωB97M-V (7%) and CCSD(T) (5%) met our marks. The highest step of one atom's removal didn't predict the measured activation energies of eight whole etches of Si and SiO₂, and missed our mark. Three of those, all by halogens or their atoms, had a stage for which no path to a stable product was found, and the other five were off by 0.8 eV on average (about 80%). These checks, and any counts of repeated searches, are from calculations in our DFT code, another code. The quickest 26 of 28 steps that were searched afresh in both codes had the same sort of outcome, though in one a search found only a part of the path. Their r²SCAN+rVV10 barriers and other energies differed by a mean 0.018 eV (under 2%), and by at most 0.05 eV but for two reaction energies (0.13 and 0.28 eV), whose searches probably found different products. The other 2 weren't compared. RPBE has no dispersion term, so can put a state that dispersion binds, as it does a large adsorbed molecule, far too high. The methods' agreement is therefore also counted without it."}, {"for": ["NH₃", "a group of the surface", "none"], "about": "Plane-wave PAW DFT on slabs in VASP 6.6.1, with no zero-point terms. A learned potential proposed the structures, r²SCAN+rVV10 converged them, and any other method is a single point on those. Where 17 saddles from the same search were set against experiments, mostly for small molecules on silicon and metals, r²SCAN+rVV10's energy from the gas was off by 0.38 eV on average (70% of their mean size), and too low in 16. Against seven measured activation energies of eliminations from silanes, halodisilanes and germanes in the gas, r²SCAN+rVV10 with zero-point terms was off by 0.18 eV on average (8%), and missed our mark on the changes between like reactions (0.28 eV off, or about 100% of their mean size). On those molecules ωB97M-V (7%) and CCSD(T) (5%) met our marks. The highest step of one atom's removal didn't predict the measured activation energies of eight whole etches of Si and SiO₂, and missed our mark. Three of those, all by halogens or their atoms, had a stage for which no path to a stable product was found, and the other five were off by 0.8 eV on average (about 80%). These checks, and any counts of repeated searches, are from calculations in our DFT code, another code. The quickest 26 of 28 steps that were searched afresh in both codes had the same sort of outcome, though in one a search found only a part of the path. Their r²SCAN+rVV10 barriers and other energies differed by a mean 0.018 eV (under 2%), and by at most 0.05 eV but for two reaction energies (0.13 and 0.28 eV), whose searches probably found different products. The other 2 weren't compared. RPBE has no dispersion term, so can put a state that dispersion binds, as it does a large adsorbed molecule, far too high. The methods' agreement is therefore also counted without it. A value “on a cluster” is a hybrid's on the slab, corrected to the named method on a cluster that is cut from it, and so isn't independent of that hybrid's."}]}, {"quantity": "the adsorption energy, in eV"}, {"quantity": "the reaction energy, in eV", "methods_and_checks": [{"for": ["HF", "H₂O"], "about": "Plane-wave PAW DFT on slabs in VASP 6.6.1, with no zero-point terms. A learned potential proposed the structures, r²SCAN+rVV10 converged them, and any other method is a single point on those. Where 17 saddles from the same search were set against experiments, mostly for small molecules on silicon and metals, r²SCAN+rVV10's energy from the gas was off by 0.38 eV on average (70% of their mean size), and too low in 16. Against seven measured activation energies of eliminations from silanes, halodisilanes and germanes in the gas, r²SCAN+rVV10 with zero-point terms was off by 0.18 eV on average (8%), and missed our mark on the changes between like reactions (0.28 eV off, or about 100% of their mean size). On those molecules ωB97M-V (7%) and CCSD(T) (5%) met our marks. The highest step of one atom's removal didn't predict the measured activation energies of eight whole etches of Si and SiO₂, and missed our mark. Three of those, all by halogens or their atoms, had a stage for which no path to a stable product was found, and the other five were off by 0.8 eV on average (about 80%). These checks, and any counts of repeated searches, are from calculations in our DFT code, another code. The quickest 26 of 28 steps that were searched afresh in both codes had the same sort of outcome, though in one a search found only a part of the path. Their r²SCAN+rVV10 barriers and other energies differed by a mean 0.018 eV (under 2%), and by at most 0.05 eV but for two reaction energies (0.13 and 0.28 eV), whose searches probably found different products. The other 2 weren't compared. RPBE has no dispersion term, so can put a state that dispersion binds, as it does a large adsorbed molecule, far too high. The methods' agreement is therefore also counted without it. A relay comes back unchanged, so it can't change this energy. Any differences here only show which forms of the surface and the product each case's search found."}, {"for": ["NH₃", "a group of the surface", "none"], "about": "Plane-wave PAW DFT on slabs in VASP 6.6.1, with no zero-point terms. A learned potential proposed the structures, r²SCAN+rVV10 converged them, and any other method is a single point on those. Where 17 saddles from the same search were set against experiments, mostly for small molecules on silicon and metals, r²SCAN+rVV10's energy from the gas was off by 0.38 eV on average (70% of their mean size), and too low in 16. Against seven measured activation energies of eliminations from silanes, halodisilanes and germanes in the gas, r²SCAN+rVV10 with zero-point terms was off by 0.18 eV on average (8%), and missed our mark on the changes between like reactions (0.28 eV off, or about 100% of their mean size). On those molecules ωB97M-V (7%) and CCSD(T) (5%) met our marks. The highest step of one atom's removal didn't predict the measured activation energies of eight whole etches of Si and SiO₂, and missed our mark. Three of those, all by halogens or their atoms, had a stage for which no path to a stable product was found, and the other five were off by 0.8 eV on average (about 80%). These checks, and any counts of repeated searches, are from calculations in our DFT code, another code. The quickest 26 of 28 steps that were searched afresh in both codes had the same sort of outcome, though in one a search found only a part of the path. Their r²SCAN+rVV10 barriers and other energies differed by a mean 0.018 eV (under 2%), and by at most 0.05 eV but for two reaction energies (0.13 and 0.28 eV), whose searches probably found different products. The other 2 weren't compared. RPBE has no dispersion term, so can put a state that dispersion binds, as it does a large adsorbed molecule, far too high. The methods' agreement is therefore also counted without it. A value “on a cluster” is a hybrid's on the slab, corrected to the named method on a cluster that is cut from it, and so isn't independent of that hybrid's. A relay comes back unchanged, so it can't change this energy. Any differences here only show which forms of the surface and the product each case's search found."}], "agreement": {"margin": 0.03, "all methods but RPBE": {"on_each_pair's_order": {"agree": 0, "disagree": 0, "too_close_to_tell": 10}}, "all methods": {"on_each_pair's_order": {"agree": 0, "disagree": 0, "too_close_to_tell": 10}}, "HSE06-D3(BJ) against r²SCAN+rVV10": {"on_each_pair's_order": {"agree": 0, "disagree": 0, "too_close_to_tell": 10}, "mean_difference": 0.2, "mean_absolute_difference_as_percent_of_the_mean_size": 29.0}, "rev-vdW-DF2 against r²SCAN+rVV10": {"on_each_pair's_order": {"agree": 0, "disagree": 0, "too_close_to_tell": 10}, "mean_difference": 0.08, "mean_absolute_difference_as_percent_of_the_mean_size": 11.6}, "RPBE against r²SCAN+rVV10": {"on_each_pair's_order": {"agree": 0, "disagree": 0, "too_close_to_tell": 10}, "mean_difference": 0.39, "mean_absolute_difference_as_percent_of_the_mean_size": 56.5}}}]}